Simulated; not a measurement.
{"formula": "Ca3Zn9In2", "space_group": "Immm", "property": "optical response and colour of a metal", "method": {"name": "r²SCAN", "program": "dft", "known_error": "In our tests on 21 metals, its reflectance near 633 nm missed the measured one by 4 percentage points in the median, but by 19 to 28 in copper, TiN and AuAl₂, and in an earlier test by 38 in VN."}, "notes": ["The spectrum is that of independent particles, without local fields or spin–orbit coupling. The free electrons' damping isn't calculated, but taken as 0.1 eV. The transitions between bands are smeared by 0.1 eV, and their lifetimes, which would smooth peaks and dips, are left out.", "A reflectance is a flat surface's at normal incidence, and the colour is that of its mirror reflection in daylight. They and ε are means over polarisations. The film is free-standing and has that mean ε, and the sunlight is AM1.5G. The sphere is far smaller than the wavelength, and a value for a range is a mean over photon energy.", "The lowest plasmon is taken as the first energy at which ε₁ rises through zero with an ε₂ under 2, or under 5 if that zero is sharp. The strongest peak of energy loss can lie far higher. Over 8 eV ε₁ often grazes zero, so the plasmon can be many eV wide, and another zero could have counted. Its energy hasn't been tested against measurement."], "values": {"unscreened_plasma_energy_of_free_electrons_eV": 4.94, "least_unscreened_plasma_energy_over_polarisations_eV": 4.47, "polarisation_of_plasmon_and_onset": "along a", "lowest_plasmon_eV": 11.46, "interband_onset_eV": null, "reflectance_percent": {"450 nm": 66, "550 nm": 68, "633 nm": 71, "650 nm": 71}, "permittivity_at_633_nm": {"ε1": -15, "ε2": 23}, "interband_ε2": {"0.5 eV": 83, "0.75 eV": 62, "1 eV": 48, "1.25 eV": 36, "1.5 eV": 30, "2 eV": 21, "3 eV": 11, "5 eV": 4.3}, "plasmonic_quality_−ε1/ε2_at_633_nm": 0.67, "colour_CIELAB": {"L*": 86, "a*": 0, "b*": 2, "C*": 2}, "sunlight_absorbed_by_an_opaque_piece_percent": 29, "daylight_through_a_10_nm_film_percent": 20, "width_of_hyperbolic_range_eV": 0.0, "absorption_of_a_small_sphere_in_water_um2_per_um3": {"400 to 700 nm": 14, "700 to 1350 nm": 3.6}, "mean_interband_ε2_from_800_to_2500_nm": 49}, "structure": {"cell": {"a": 4.408, "b": 9.305, "c": 13.283}, "sites": [["Ca", "2a", 0, 0, 0], ["Ca", "4i", 0, 0, 0.2964], ["Zn", "2d", 0.5, 0, 0.5], ["Zn", "8l", 0, 0.2777, 0.1423], ["Zn", "8l", 0, 0.3638, 0.3312], ["In", "4h", 0, 0.1991, 0.5]], "relaxed_in": "r²SCAN", "starting_structure": "a calculated one from the Alexandria database"}, "ground_state": {"method": "r²SCAN", "program": "dft", "energy_above_hull_meV_per_atom": 56, "magnetic_order": "none"}, "notes_on_the_results": {"notes": ["The free electrons' plasma energy is 4.94 eV (5.6 along a, 4.7 along b and 4.5 along c). The plasmon is given for light polarised along a, where the crystal conducts best. With the transitions between bands, the lowest plasmon lies at 11.46 eV, where that polarisation's ε₁ rises through zero and ε₂, with the free electrons' part, is 0.52.", "For light polarised along a, the ε₂ of the transitions between bands is already over 1 at 0.3 eV, the lowest energy that is looked at, so no onset is given. A clear window, in which it stays under 1 just above the plasmon, is looked for only where the plasmon lies under 5 eV.", "At 633 nm, depending on the polarisation, it reflects 68% along a, 74% along b and 70% along c, a contrast of 6 points.", "The absorption of a small sphere of it in water has no strong, clear peak between 0.5 and 5 eV, but rises to 122 μm² per μm³ by 5 eV. The sphere's plasmon needs ε₁ near −3.5 and a small ε₂."]}, "run_times": {"this_property": ["r²SCAN single point with independent-particle optics (14 atoms, 288 k-points, 144-point k-mesh for the optics, 178 bands, k·p interpolation between the k-points): 49 s on 16 vCPUs (AMD EPYC)."]}}